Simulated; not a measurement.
{"formula": "MnCl2·H2O", "space_group": "Pnma", "property": "phonon spectrum", "method": {"name": "harmonic phonons by finite displacements in r²SCAN+U+rVV10", "program": "Our DFT code for the forces and phonopy 4.13 for the interpolation, with our own scripts for the force constants and sums", "known_error": "In our tests of r²SCAN, 11 of 136 crystals with a measured structure had an imaginary mode, and in 7 crystals whose lowest mode was at 20i to 73i cm⁻¹, VASP's lay within 9 cm⁻¹ of it."}, "notes": ["The force constants are from frozen waves at 8 distinct wavevectors, on a superlattice that is at least 7 Å across.", "The LO–TO splitting is from Born charges and ε∞ found by perturbation theory in our DFT code with PBEsol+U, on the crystal as relaxed in PBEsol+U, with a U of 3.9 eV on Mn, so the longitudinal modes and the highest frequency are less sure than the rest.", "The optical frequencies at Γ are without the shift of the longitudinal modes.", "The zone's boundary is listed only where a wave doubles the cell.", "The dispersion's lines are in the reciprocal axes of the conventional cell, and run from Γ up to the wave that doubles the primitive cell. A point with * is interpolated, which is least sure for the lowest branches, and can make a real mode imaginary. At ζ = 0 the longitudinal modes have their shift for that direction. On a superlattice under 10 Å across, a low mode with * can be off by half or more, as one was in our test of HfVGe. A mode with * that lies below the lowest calculated one may be the interpolation's own error.", "A negative frequency is an imaginary one.", "Wavevectors q are in the reciprocal axes of the conventional cell.", "The remaining notes are on the crystal's structure and ground state.", "In our tests on five chlorides and bromides, the gap in r²SCAN with a U was up to 1.5 eV too narrow.", "r²SCAN+U+rVV10 can choose the wrong magnetic order, or give one to a crystal that really has none."], "caution": "Some of these results are doubtful; see the notes after them.", "structure": {"cell": {"a": 8.957, "b": 3.669, "c": 11.35}, "sites": [["Mn", "4c", 0.1835, 0.25, 0.0193], ["O", "4c", 0.34, 0.25, 0.1571], ["H", "4c", 0.3139, 0.25, 0.2402], ["H", "4c", 0.448, 0.25, 0.1494], ["Cl", "4c", 0.1856, 0.25, 0.4084], ["Cl", "4c", 0.4657, 0.25, 0.6287]], "relaxed_in": "r²SCAN+U+rVV10 (U = 1.7 eV on Mn)", "starting_structure": "a measured one, of the deuterated compound, from the Crystallography Open Database"}, "values": {"has_imaginary_modes": true, "most_imaginary_frequency_cm-1": -31, "most_imaginary_at": "q = (1/2, 0, 1/2)", "highest_frequency_cm-1": 3673, "optical_frequencies_at_gamma_cm-1": [-22, 29, 37, 42, 45, 48, 48, 66, 77, 78, 82, 88, 119, 120, 122, 125, 130, 131, 132, 136, 137, 162, 168, 173, 176, 182, 187, 189, 190, 203, 204, 204, 206, 226, 227, 228, 231, 234, 235, 238, 240, 242, 244, 245, 257, 386, 391, 391, 394, 394, 395, 395, 397, 579, 599, 599, 610, 1590, 1595, 1598, 1604, 3559, 3566, 3569, 3584, 3621, 3622, 3653, 3663], "highest_longitudinal_frequency_at_gamma_cm-1": 3673, "frequencies_at_zone_boundary_cm-1": {"q = (1/2, 0, 1/2)": [-31, -31, 37, 37, 48, 48, 58, 58, 64, 64, 66, 66, 71, 71, 108, 108, 109, 109, 126, 126, 133, 133, 142, 142, 174, 174, 181, 181, 182, 182, 184, 184, 192, 192, 194, 194, 228, 228, 238, 238, 238, 238, 239, 239, 254, 254, 256, 256, 389, 389, 393, 393, 395, 395, 396, 396, 592, 592, 612, 612, 1597, 1597, 1598, 1598, 3568, 3568, 3575, 3575, 3642, 3642, 3652, 3652], "q = (1/2, 0, 0)": [-30, -30, 36, 36, 40, 40, 52, 52, 67, 67, 69, 69, 70, 70, 104, 104, 121, 121, 126, 126, 133, 133, 142, 142, 163, 163, 182, 182, 184, 184, 185, 185, 188, 188, 207, 207, 229, 229, 237, 237, 238, 238, 240, 240, 242, 242, 266, 266, 389, 389, 393, 393, 394, 394, 398, 398, 589, 589, 614, 614, 1595, 1595, 1600, 1600, 3563, 3563, 3578, 3578, 3641, 3641, 3656, 3656], "q = (0, 0, 1/2)": [8, 8, 21, 21, 27, 27, 48, 48, 54, 54, 72, 72, 74, 74, 94, 94, 123, 123, 129, 129, 130, 130, 137, 137, 172, 172, 177, 177, 177, 177, 191, 191, 205, 205, 206, 206, 227, 227, 230, 230, 234, 234, 242, 242, 243, 243, 262, 262, 389, 389, 394, 394, 395, 395, 397, 397, 595, 595, 604, 604, 1593, 1593, 1603, 1603, 3568, 3568, 3578, 3578, 3622, 3622, 3667, 3667], "q = (0, 1/2, 1/2)": [67, 67, 71, 71, 84, 84, 86, 86, 95, 95, 105, 105, 107, 107, 123, 123, 136, 136, 143, 143, 157, 157, 159, 159, 164, 164, 177, 177, 189, 189, 195, 195, 217, 217, 218, 218, 224, 224, 226, 226, 239, 239, 247, 247, 377, 377, 383, 383, 397, 397, 405, 405, 454, 454, 462, 462, 580, 580, 589, 589, 1586, 1586, 1590, 1590, 3553, 3553, 3564, 3564, 3621, 3621, 3642, 3642], "q = (1/2, 1/2, 1/2)": [70, 70, 70, 70, 85, 85, 85, 85, 89, 89, 89, 89, 115, 115, 115, 115, 134, 134, 134, 134, 161, 161, 161, 161, 176, 176, 176, 176, 196, 196, 196, 196, 215, 215, 215, 215, 226, 226, 226, 226, 242, 242, 242, 242, 380, 380, 380, 380, 402, 402, 402, 402, 456, 456, 456, 456, 584, 584, 584, 584, 1588, 1588, 1588, 1588, 3558, 3558, 3558, 3558, 3632, 3632, 3632, 3632], "q = (0, 1/2, 0)": [74, 74, 75, 75, 79, 79, 82, 82, 95, 95, 102, 102, 111, 111, 123, 123, 135, 135, 143, 143, 157, 157, 159, 159, 167, 167, 173, 173, 188, 188, 197, 197, 218, 218, 218, 218, 225, 225, 226, 226, 241, 241, 243, 243, 379, 379, 382, 382, 397, 397, 405, 405, 454, 454, 462, 462, 579, 579, 589, 589, 1586, 1586, 1590, 1590, 3552, 3552, 3564, 3564, 3621, 3621, 3642, 3642], "q = (1/2, 1/2, 0)": [76, 76, 76, 76, 80, 80, 80, 80, 89, 89, 89, 89, 114, 114, 114, 114, 135, 135, 135, 135, 161, 161, 161, 161, 175, 175, 175, 175, 196, 196, 196, 196, 215, 215, 215, 215, 226, 226, 226, 226, 241, 241, 241, 241, 381, 381, 381, 381, 402, 402, 402, 402, 456, 456, 456, 456, 584, 584, 584, 584, 1588, 1588, 1588, 1588, 3557, 3557, 3557, 3557, 3632, 3632, 3632, 3632]}, "dispersion_cm-1": {"(ζ, 0, 0)": {"ζ = 0": [-22, 0, 0, 0, 29, 37, 42, 45, 48, 48, 66, 77, 79, 82, 88, 119, 122, 122, 125, 129, 131, 132, 136, 137, 162, 168, 173, 176, 182, 187, 189, 190, 203, 204, 206, 219, 227, 228, 231, 234, 235, 238, 240, 242, 244, 244, 245, 276, 386, 391, 391, 394, 394, 395, 397, 400, 579, 599, 610, 611, 1592, 1595, 1598, 1604, 3559, 3566, 3569, 3585, 3621, 3653, 3663, 3668], "ζ = 1/4*": [-31, -11, 18, 32, 39, 39, 45, 52, 55, 56, 63, 68, 75, 77, 100, 114, 121, 123, 127, 128, 129, 132, 139, 140, 163, 164, 178, 178, 182, 188, 188, 188, 194, 197, 203, 216, 228, 229, 235, 235, 237, 238, 238, 240, 243, 244, 255, 274, 387, 391, 391, 394, 394, 394, 397, 399, 583, 596, 612, 613, 1593, 1596, 1597, 1603, 3560, 3565, 3571, 3583, 3627, 3651, 3658, 3663], "ζ = 1/3*": [-32, -21, 24, 36, 42, 43, 43, 58, 58, 61, 63, 67, 74, 75, 101, 115, 117, 122, 127, 127, 131, 133, 140, 141, 163, 163, 179, 180, 183, 186, 187, 187, 191, 194, 203, 213, 229, 229, 235, 237, 238, 239, 239, 239, 242, 243, 259, 272, 388, 390, 392, 394, 394, 394, 397, 398, 585, 594, 613, 614, 1594, 1596, 1597, 1602, 3561, 3564, 3573, 3582, 3631, 3649, 3656, 3660], "ζ = 1/2": [-30, -30, 36, 36, 40, 40, 52, 52, 67, 67, 69, 69, 70, 70, 104, 104, 121, 121, 126, 126, 133, 133, 142, 142, 163, 163, 182, 182, 184, 184, 185, 185, 188, 188, 207, 207, 229, 229, 237, 237, 238, 238, 240, 240, 242, 242, 266, 266, 389, 389, 393, 393, 394, 394, 398, 398, 589, 589, 614, 614, 1595, 1595, 1600, 1600, 3563, 3563, 3578, 3578, 3641, 3641, 3656, 3656]}, "(0, ζ, 0)": {"ζ = 0": [-22, 0, 0, 0, 29, 42, 45, 48, 48, 66, 76, 77, 78, 82, 88, 119, 120, 122, 125, 129, 132, 136, 137, 137, 162, 168, 173, 182, 187, 189, 189, 190, 203, 204, 204, 206, 226, 227, 228, 231, 234, 235, 238, 240, 244, 245, 257, 348, 391, 391, 394, 394, 395, 395, 396, 397, 579, 599, 599, 610, 1590, 1595, 1598, 1604, 3559, 3566, 3569, 3584, 3621, 3622, 3653, 3663], "ζ = 1/4*": [33, 44, 47, 52, 66, 73, 77, 79, 81, 85, 86, 101, 108, 111, 114, 119, 124, 127, 128, 128, 151, 159, 160, 160, 169, 169, 170, 174, 189, 201, 203, 204, 205, 207, 213, 219, 222, 222, 226, 226, 230, 231, 235, 237, 324, 324, 336, 376, 386, 387, 389, 392, 425, 426, 430, 431, 577, 593, 594, 596, 1588, 1591, 1593, 1598, 3555, 3559, 3564, 3575, 3621, 3621, 3646, 3648], "ζ = 1/2": [74, 74, 75, 75, 79, 79, 82, 82, 95, 95, 102, 102, 111, 111, 123, 123, 135, 135, 143, 143, 157, 157, 159, 159, 167, 167, 173, 173, 188, 188, 197, 197, 218, 218, 218, 218, 225, 225, 226, 226, 241, 241, 243, 243, 379, 379, 382, 382, 397, 397, 405, 405, 454, 454, 462, 462, 579, 579, 589, 589, 1586, 1586, 1590, 1590, 3552, 3552, 3564, 3564, 3621, 3621, 3642, 3642]}, "(0, 0, ζ)": {"ζ = 0": [-22, 0, 0, 0, 29, 37, 42, 45, 48, 48, 66, 77, 78, 82, 88, 120, 120, 122, 125, 129, 131, 132, 136, 137, 162, 168, 173, 176, 182, 189, 190, 192, 203, 204, 204, 209, 226, 227, 228, 234, 235, 236, 238, 242, 244, 245, 257, 266, 386, 391, 394, 394, 395, 395, 397, 398, 589, 599, 599, 610, 1590, 1595, 1600, 1604, 3566, 3569, 3573, 3584, 3621, 3622, 3663, 3673], "ζ = 1/4*": [-19, 11, 14, 26, 28, 29, 38, 47, 49, 58, 68, 72, 76, 81, 89, 107, 120, 125, 127, 129, 130, 132, 137, 137, 163, 173, 174, 176, 180, 186, 190, 191, 203, 204, 205, 208, 226, 227, 228, 233, 234, 234, 240, 242, 244, 244, 259, 265, 387, 392, 392, 395, 395, 395, 397, 398, 591, 598, 600, 608, 1591, 1594, 1601, 1604, 3566, 3569, 3575, 3582, 3622, 3622, 3664, 3671], "ζ = 1/2": [8, 8, 21, 21, 27, 27, 48, 48, 54, 54, 72, 72, 74, 74, 94, 94, 123, 123, 129, 129, 130, 130, 137, 137, 172, 172, 177, 177, 177, 177, 191, 191, 205, 205, 206, 206, 227, 227, 230, 230, 234, 234, 242, 242, 243, 243, 262, 262, 389, 389, 394, 394, 395, 395, 397, 397, 595, 595, 604, 604, 1593, 1593, 1603, 1603, 3568, 3568, 3578, 3578, 3622, 3622, 3667, 3667]}}, "density_of_states": {"bin_width_cm-1": 200, "percent_of_modes": [44, 28, 9, 1, 0, 0, 0, 5, 0, 0, 0, 0, 0, 0, 0, 0, 0, 6, 6], "percent_imaginary": 0.3}, "mean_frequency_cm-1": null, "zero_point_energy_meV_per_atom": null, "vibrational_entropy_J_per_K_mol_atoms": null, "isochoric_heat_capacity_J_per_K_mol_atoms": null}, "ground_state": {"method": "r²SCAN+U+rVV10", "program": "our DFT code", "energy_above_hull_meV_per_atom": 0, "magnetic_order": "antiferromagnetic", "kind_of_order_is_decided_in_this_method": false}, "notes_on_the_results": {"notes": ["There are imaginary modes at 3 of the 8 wavevectors that were calculated. The lowest calculated mode is 31i cm⁻¹ at q = (1/2, 0, 1/2). It has 49% of its kinetic energy on O, 32% on Cl and 19% on Mn, and moves the atoms mostly along b. O moves furthest. So the crystal would distort at 0 K, unless zero-point motion prevents it. Heat can make such a structure stable, which harmonic phonons can't show.", "The sums over the modes don't count as values, since they need every mode to be real. With every imaginary mode, which is 0.3% of all, taken as a real one of the same size, the sums over the zone give a mean frequency of 676 cm⁻¹, a zero-point energy of 125.6 meV per atom, and at 298 K an entropy of 25.2 and a heat capacity of 18.4 J/(K·mol of atoms). The lowest gap in the spectrum runs from 462 to 576 cm⁻¹.", "The forces are those of its calculated antiferromagnetic order at 0 K.", "The remaining notes are on the crystal's structure and ground state.", "The magnetic order is undecided, since the lowest states are too close to rank with confidence.", "The gap depends on the order: in r²SCAN+U+rVV10 and on the same k-points, another state, with a net moment of 5.0 μB per formula unit, has a gap that is 0.05 eV narrower."]}, "run_times": {"this_property": ["Our DFT code, r²SCAN+U+rVV10 single point, 98 runs (spin-polarised): from 9 s (24 atoms, 32 k-points) to 40 s (48 atoms, 16 k-points) on 16 vCPUs (AMD EPYC), summing to 43 min.", "Our DFT code, PBEsol+U single point (24 atoms, 24 k-points, spin-polarised): 16 s on 4 vCPUs (AMD EPYC).", "Our DFT code, PBEsol+U relaxation, 2 runs (24 atoms, spin-polarised): 16 s (24 k-points, 9 steps) and 18 s (120 k-points, 2 steps) on 16 vCPUs (AMD EPYC).", "Our DFT code, PBEsol+U single point with band energies, 2 runs (24 atoms, 120 k-points, spin-polarised): 15 s (bands at 13 k-points) and 22 s (bands at 68 k-points) on 16 vCPUs (AMD EPYC).", "Our DFT code, PBEsol+U DFPT permittivity and Born charges with their ground state (24 atoms, 24 k-points, further k-points of its own for the field's response, spin-polarised): 47 s on 16 vCPUs (AMD EPYC).", "phonopy, phonon spectrum and thermal properties from given force constants (24 atoms): 9 s on 4 vCPUs (Intel Xeon).", "phonopy, phonon density of states from given force constants (24 atoms): 2 s on 4 vCPUs (Intel Xeon).", "phonopy, phonon dispersion from given force constants (24 atoms): 2 s on 4 vCPUs (Intel Xeon).", "Together these used 12 vCPU-hours."]}}